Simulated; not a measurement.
{"title": "Surface group's replacement, on AlN(10-10), with one NH₂ on each top Al and one H on each top N: H₂O₂ replaces a surface NH₂ with OOH, releasing NH₃", "sort": "surface group's replacement", "process": "Steps of this sort occur in a surface's treatment before or during atomic layer deposition. These molecules and this surface are one of many combinations that were calculated for comparison, and need not be a working process.", "equation": "NH₂* + H₂O₂ → OOH* + NH₃", "notation": "A star marks what is bound to the surface.", "surface": "AlN(10-10), with one NH₂ on each top Al and one H on each top N", "molecules": ["H₂O₂, hydrogen peroxide", "NH₃, ammonia"], "series": [{"series": "on several surfaces: H₂O₂ replaces a surface NH₂ with OOH, releasing NH₃", "what_changes": "the surface", "here": "AlN(10-10), with one NH₂ on each top Al and one H on each top N"}, {"series": "on AlN(10-10), with one NH₂ on each top Al and one H on each top N: HY replaces a surface NH₂ with Y, releasing NH₃", "what_changes": "the molecule HY", "here": "H₂O₂"}], "method": {"slab": "The slab was cut from the bulk crystal, with 4 bilayers and the same ending on its back. That and the lowest 2 bilayers are held. The best arrangements from annealing with the learned potential PET-MAD-S were at most 0.01 eV lower in DFT. The cell has r²SCAN+rVV10's own lattice constants. For this record DFT relaxed all but the 72 held atoms of the slab's 144 (Al₄₈N₆₀H₃₆), in a periodic cell of 10.56 by 9.95 Å at 118° (0.93 nm²) that is 27.5 Å high. Any DFT that went into making the slab beforehand, as for its lattice constants, was done in our DFT code, another plane-wave PAW code.", "dft": "Plane-wave PAW DFT in VASP 6.6.1, with a cutoff of 500 eV, the Γ point alone, Gaussian smearing of 0.01 eV and a dipole correction. Each gas is one molecule in a box, at the same cutoff. The PAW datasets are VASP's Al, H_GW, N_GW_new and O_GW_new, whose projectors are applied in real space on slabs. Structures were converged on r²SCAN+rVV10's own forces, to 0.03 eV/Å unless a doubt says otherwise, by our optimiser, in which a learned potential only chooses the next point. Each energy is then a single point from a fresh start, with its total moment held at a whole number. Where a closed shell on a slab had orbitals that polarise easily, or a narrow gap, a start with opposed moments was tried too, and a triplet if that won, if the gap was narrow or, in r²SCAN+rVV10, if one atom had filled and empty levels close together. A molecule with a small gap was tried at other total moments. Other methods began from r²SCAN+rVV10's moments, and on a slab kept an open shell's total. The lowest state is given, and that search can miss a lower one. The values in HSE06-D3(BJ), rev-vdW-DF2 and RPBE are such single points on r²SCAN+rVV10's structures, and not those methods' own minima or saddles. RPBE has no dispersion term, so can put a state that dispersion binds, as it does a large adsorbed molecule, far too high. Short launches in RPBE start each run, seed its spins, and print the charges of r²SCAN+rVV10's orbitals, which they then hold still. Their energies and forces, of which VASP can warn, aren't used.", "search": "Paths were searched with the potential PET-MAD (PET-MAD-S 1.6, learned from r²SCAN without spin), with D3(BJ) added. From 2 choices of reacting atoms it relaxed 224 poses with the bonds half made, tried to climb from 32 of them to saddles, and drove the bonds from 20 other starts, and found 46 paths, repeats included. The choices were of these sorts: in place of an NH₂ bonded to one Al, with the molecule's hydrogen going straight to the NH₂; in place of an NH₂ bonded to one Al, with the molecule's proton passed on by an NH₂ bonded to one Al. A second learned potential made 161 further searches for saddles and relaxed 200 poses of the adsorbed gas. 5 of the lowest paths were then tried in DFT. The record gives one that runs downhill from the gas if there is one, and otherwise the lowest, preferring those without side reactions. Each saddle has a negative curvature in DFT, and was followed down on both sides. A lower path, or another reaction altogether, may exist. Any barrier between the gas and the path's start wasn't searched for in DFT.", "zero_point_terms": "They are harmonic, from the vibrations of 12 atoms at and around the reacting bonds, with all the others held. Each is for r²SCAN+rVV10's own states, and needn't suit a method whose value is between others. DFT's are from central differences of 0.03 Å, which soften the turning of an X–H, so that a free H₂'s or HF's reads up to about 200i cm⁻¹. "}, "known_errors": ["This sort of step hasn't been checked against measurements. Where 17 of our saddles' energies from the gas were set against experiments, mostly for small molecules on silicon and metals, r²SCAN+rVV10 was off by 0.38 eV on average (70% of their mean size), and too low in 16. On the same structures the error was 0.30 eV (55%) in rev-vdW-DF2, 0.28 eV (51%) in RPBE. These checks, and any counts of repeated searches, are from calculations in our DFT code, another code. On our DFT code's structures for 81 cases, VASP's barriers and energies differed from that code's by a mean 0.016 eV in r²SCAN+rVV10 (1.4% of their mean size), by 0.009 eV or less in HSE06-D3(BJ) and RPBE (under 1%), and by 0.031 eV in rev-vdW-DF2 (3%). In the 38 quickest of 64 cases that were repeated whole, r²SCAN+rVV10's values differed by a median 0.013 eV (1%). But three of those searches ended with another path or site, and had values up to fourfold, or 1.5 eV, apart.", "In 97 random steps of this kind, searched with one potential, a second search with twice the tries found a path more than 0.1 eV lower, or one with no barrier, in 16, where barriers averaged 0.9 eV. Three slower ones hadn't ended, and neither search can find a mechanism that wasn't among its routes.", "In our DFT code, a finer k-mesh moved barriers and reaction energies by under 0.01 eV on average (under 1%), and by 0.17 eV at most.", "Energies are electronic ones, extrapolated to no smearing, with no zero-point, thermal or entropy terms and no spin–orbit coupling. They hold for this slab and coverage, and the slab's size wasn't varied for this case."], "doubts": ["Some of these results are doubtful; see the notes after them."], "reacting_bonds": {"site_and_mechanism": "in place of an NH₂ bonded to one Al, with the molecule's hydrogen going straight to the NH₂", "bonds_to_form": ["H147–N103", "Al87–O145"], "bonds_to_break": ["O145–H147"], "bonds_free_to_break_or_stay": ["Al87–N103"]}, "outcome": "Two saddles were found on the path.", "values": [{"quantity": "barrier", "definition": "The energy of saddle 2 less that of the path's start. It's the path's largest rise from a minimum to a later saddle.", "eV": {"r²SCAN+rVV10": 0.76, "HSE06-D3(BJ)": 0.82, "rev-vdW-DF2": 0.72, "RPBE": 0.97}, "agreement": "The slab's 3 methods with dispersion span 0.10 eV, or 13% of r²SCAN+rVV10's value.", "zero_point_term_to_add_eV": {"r²SCAN+rVV10": 0.04}}, {"quantity": "saddle's energy from the gas", "definition": "The energy of saddle 2 less that of the reactants apart. It's negative where the saddle lies below the gas's level.", "eV": {"r²SCAN+rVV10": -0.1, "HSE06-D3(BJ)": 0.07, "rev-vdW-DF2": -0.04, "RPBE": 0.8}, "agreement": "The slab's 3 methods with dispersion disagree on the sign, and span 0.17 eV. RPBE, without dispersion, has the opposite sign to r²SCAN+rVV10.", "zero_point_term_to_add_eV": {"r²SCAN+rVV10": 0.11}}, {"quantity": "reverse barrier, with further reactions", "definition": "The energy of saddle 1 less that of intermediate 1. It's the largest such rise on the way back from the path's end. It isn't that of the equation as written, since other bonds have changed too (in intermediate 1, H117–O145 formed).", "eV": {"r²SCAN+rVV10": 0.21, "HSE06-D3(BJ)": 0.21, "rev-vdW-DF2": 0.17, "RPBE": 0.21}, "agreement": "The slab's 3 methods with dispersion span 0.04 eV, or 19% of r²SCAN+rVV10's value.", "zero_point_term_to_add_eV": {"r²SCAN+rVV10": -0.13}}, {"quantity": "adsorption energy", "definition": "The energy of the path's start less that of the reactants apart. It's negative where the gas binds, before it reacts. Only places near the reacting sites were searched.", "eV": {"r²SCAN+rVV10": -0.86, "HSE06-D3(BJ)": -0.76, "rev-vdW-DF2": -0.75, "RPBE": -0.18}, "agreement": "The slab's 3 methods with dispersion agree on the sign, and span 0.11 eV, or 13% of r²SCAN+rVV10's value. RPBE, without dispersion, has the same sign as r²SCAN+rVV10.", "zero_point_term_to_add_eV": {"r²SCAN+rVV10": 0.07}}, {"quantity": "reaction energy", "definition": "The energy of the products apart less that of the reactants apart. It's negative where the step releases energy. The surface after was relaxed from this path's end, and may not be in its lowest form.", "eV": {"r²SCAN+rVV10": -0.82, "HSE06-D3(BJ)": -0.7, "rev-vdW-DF2": -0.78, "RPBE": -0.68}, "agreement": "The slab's 3 methods with dispersion agree on the sign, and span 0.12 eV, or 15% of r²SCAN+rVV10's value. RPBE, without dispersion, has the same sign as r²SCAN+rVV10.", "zero_point_term_to_add_eV": {"r²SCAN+rVV10": -0.01}}, {"quantity": "reaction energy to the lowest product found", "definition": "The same equation's energy, to the lowest product of a separate search over sites and conformers, which a learned potential proposed and DFT relaxed. No path to that product was calculated. This case's series take this value. Its route or site, before it relaxed: in place of an NH₂ bonded to one Al, with the molecule's hydrogen going straight to the NH₂. In it Al87 is bonded to O145, N81, N83 and N93; O145 is bonded to O146 and Al87.", "eV": {"r²SCAN+rVV10": -0.99, "HSE06-D3(BJ)": -0.87, "rev-vdW-DF2": -0.96, "RPBE": -0.82}, "agreement": "The slab's 3 methods with dispersion agree on the sign, and span 0.12 eV, or 12% of r²SCAN+rVV10's value. RPBE, without dispersion, has the same sign as r²SCAN+rVV10."}, {"quantity": "reaction energy before anything leaves", "definition": "The energy of the path's end less that of the reactants apart.", "eV": {"r²SCAN+rVV10": -0.15, "HSE06-D3(BJ)": 0.03, "rev-vdW-DF2": -0.05, "RPBE": 0.79}, "agreement": "The slab's 3 methods with dispersion lie on both sides of zero, and span 0.18 eV, or 120% of r²SCAN+rVV10's value. RPBE, without dispersion, has the opposite sign to r²SCAN+rVV10.", "zero_point_term_to_add_eV": {"r²SCAN+rVV10": 0.13}}, {"quantity": "desorption energy of what leaves", "definition": "The energy of the products apart less that of the path's end. It includes the surface's relaxation afterwards, and no barrier to it was searched for.", "eV": {"r²SCAN+rVV10": -0.68, "HSE06-D3(BJ)": -0.72, "rev-vdW-DF2": -0.73, "RPBE": -1.47}, "agreement": "The slab's 3 methods with dispersion agree on the sign, and span 0.05 eV, or 7% of r²SCAN+rVV10's value. RPBE, without dispersion, has the same sign as r²SCAN+rVV10.", "zero_point_term_to_add_eV": {"r²SCAN+rVV10": -0.14}}], "rate_constants": {"about": "log₁₀ of rates in s⁻¹ over one saddle at one site, by harmonic transition-state theory. Each takes its method's energies, and r²SCAN+rVV10's quantum vibrations of the atoms that the zero-point terms cover, with those under 50 cm⁻¹ raised to that. The spread is that of the methods with dispersion. It isn't the whole error, since tunnelling, other paths, anharmonic motion and the other atoms' entropy are left out. None is given where a barrier is too low for the theory, or from a molecule that the method binds by under 3kT. They haven't been checked against measurements, and aren't rates of growth or etching.", "tables": [{"of": "From the gas over saddle 2. It's for a free site and an ideal gas at 1 Torr, and holds while adsorbed molecules mostly desorb again. None is given where they would mostly fill the site.", "rates": [{"celsius": 100, "log10_per_second": {"r²SCAN+rVV10": 0.6, "HSE06-D3(BJ)": -1.7, "rev-vdW-DF2": -0.3, "RPBE": -11.5}, "spread_in_decades": 2.3}, {"celsius": 200, "log10_per_second": {"r²SCAN+rVV10": 0.6, "HSE06-D3(BJ)": -1.2, "rev-vdW-DF2": -0.1, "RPBE": -9.0}, "spread_in_decades": 1.8}, {"celsius": 300, "log10_per_second": {"r²SCAN+rVV10": 0.6, "HSE06-D3(BJ)": -0.9, "rev-vdW-DF2": 0.0, "RPBE": -7.3}, "spread_in_decades": 1.5}, {"celsius": 400, "log10_per_second": {"r²SCAN+rVV10": 0.6, "HSE06-D3(BJ)": -0.7, "rev-vdW-DF2": 0.1, "RPBE": -6.2}, "spread_in_decades": 1.3}]}, {"of": "From the path's start over saddle 2. The molecule can desorb instead, so this doesn't rank gases by how readily they react.", "rates": [{"celsius": 100, "log10_per_second": {"r²SCAN+rVV10": 1.1, "HSE06-D3(BJ)": 0.2, "rev-vdW-DF2": 1.7, "RPBE": -1.8}, "spread_in_decades": 1.5}, {"celsius": 200, "log10_per_second": {"r²SCAN+rVV10": 3.4, "HSE06-D3(BJ)": 2.7, "rev-vdW-DF2": 3.9, "RPBE": null}, "spread_in_decades": 1.2}, {"celsius": 300, "log10_per_second": {"r²SCAN+rVV10": 4.9, "HSE06-D3(BJ)": 4.3, "rev-vdW-DF2": 5.3, "RPBE": null}, "spread_in_decades": 1.0}, {"celsius": 400, "log10_per_second": {"r²SCAN+rVV10": 5.9, "HSE06-D3(BJ)": 5.4, "rev-vdW-DF2": 6.2, "RPBE": null}, "spread_in_decades": 0.8}]}]}, "notes": ["Where two minima follow each other on the path, the saddle between them wasn't located. They can differ in conformation or in bonding.", "HSE06-D3(BJ)'s exact exchange is on VASP's coarser grid (PRECFOCK = Fast). "], "states": {"about": "All of these are r²SCAN+rVV10's, unless a key names another method. An atom's number is its place in the cell, and a bonded neighbour is any atom within about 1.3 times the sum of the covalent radii, which at a saddle can be a mere contact. Energies count from the surface before the step, with any arriving gas far away. An imaginary wavenumber is from DFT's curvature along a direction that the optimiser's model gave, so its size is roughly a lower limit. Stiff vibrations are the harmonic ones above 1300 cm⁻¹, of the atoms around the reacting bonds alone. A slab's gap and edges are those of the whole thin slab at its k-points, surface states and underside included, so they aren't the material's own. Where a molecule has no bound empty level, its LUMO is a state of its box. The dipole is the whole cell's, and is positive where its positive end is on top. Bader's charges are from VASP's smooth valence density, in basins that critic2 found, and in tests lay up to 0.23 e from those of our DFT code (about 6% of Si's, and 10% of H's). ", "in_order": [{"state": "the surface before the step", "is": "a minimum", "lengths_Å": {"Al87–N103": 1.83}, "stiff_vibrations_per_cm": [1570, 3307, 3446, 3555], "bonded_neighbours_Å": {"Al87": "N103 1.83, N83 1.89, N81 1.90, N93 1.90", "N103": "H105 1.01, H104 1.02, Al87 1.83"}, "bader_charges_e": {"Al87": 2.42, "N103": -1.62}, "gap_eV": {"r²SCAN+rVV10": 4.14, "HSE06-D3(BJ)": 4.91}, "band_edges_from_the_vacuum_eV": {"r²SCAN+rVV10": {"highest_filled": -5.28, "lowest_empty": -1.14}, "HSE06-D3(BJ)": {"highest_filled": -5.93, "lowest_empty": -1.01}}, "dipole_e_Å": 0.0}, {"state": "the arriving gas", "is": "a molecule of H₂O₂", "lengths_Å": {"O145–H147": 0.97}, "stiff_vibrations_per_cm": [1327, 1430, 3727, 3729], "bonded_neighbours_Å": {"O145": "H147 0.97, O146 1.45", "H147": "O145 0.97"}, "bader_charges_e": {"O145": -0.61, "H147": 0.61}, "homo_lumo_gap_eV": {"r²SCAN+rVV10": 5.93, "HSE06-D3(BJ)": 7.35}}, {"state": "the path's start", "is": "a minimum", "energy_eV": -0.86, "lengths_Å": {"H147–N103": 1.73, "Al87–O145": 3.52, "O145–H147": 1.01, "Al87–N103": 1.83}, "stiff_vibrations_per_cm": [1524, 1538, 1662, 2726, 2936, 3344, 3456, 3555], "bonded_neighbours_Å": {"Al87": "N103 1.83, N83 1.89, N81 1.89, N93 1.90", "N103": "H105 1.01, H104 1.02, Al87 1.83", "O145": "H147 1.01, O146 1.47", "H147": "O145 1.01"}, "bader_charges_e": {"Al87": 2.42, "N103": -1.63, "O145": -0.72, "H147": 0.63, "sum over the atoms from the gas": -0.15}, "gap_eV": {"r²SCAN+rVV10": 3.78, "HSE06-D3(BJ)": 4.82}, "dipole_e_Å": -0.41}, {"state": "saddle 1", "is": "a saddle", "energy_eV": -0.43, "lengths_Å": {"H147–N103": 1.09, "Al87–O145": 3.2, "O145–H147": 1.55, "Al87–N103": 1.93}, "angles_deg": {"O145–H147–N103": 160, "Al87–N103–H147": 100, "H147–O145–Al87": 45, "N103–Al87–O145": 54}, "imaginary_wavenumber_per_cm": 450, "bonded_neighbours_Å": {"Al87": "N93 1.86, N81 1.87, N83 1.87, N103 1.93", "N103": "H104 1.02, H105 1.02, H147 1.09, Al87 1.93", "O145": "O146 1.47", "H147": "N103 1.09"}, "bader_charges_e": {"Al87": 2.41, "N103": -1.56, "O145": -0.68, "H147": 0.56}, "gap_eV": {"r²SCAN+rVV10": 3.12, "HSE06-D3(BJ)": 4.08}, "dipole_e_Å": -0.34}, {"state": "intermediate 1", "is": "a minimum", "energy_eV": -0.64, "lengths_Å": {"H147–N103": 1.03, "Al87–O145": 3.33, "O145–H147": 2.15, "Al87–N103": 1.97}, "bonded_neighbours_Å": {"Al87": "N93 1.81, N81 1.88, N83 1.88, N103 1.97", "N103": "H105 1.03, H147 1.03, H104 1.03, Al87 1.97", "O145": "H117 1.03, O146 1.46", "H147": "N103 1.03"}, "bader_charges_e": {"Al87": 2.41, "N103": -1.52, "O145": -0.72, "H147": 0.51}, "gap_eV": {"r²SCAN+rVV10": 4.07, "HSE06-D3(BJ)": 4.85}, "dipole_e_Å": -0.1, "other_bonds_since_the_reactants": "H117–O145 formed, and N93–H117 parted"}, {"state": "intermediate 2", "is": "a minimum", "energy_eV": -0.46, "lengths_Å": {"H147–N103": 1.05, "Al87–O145": 3.26, "O145–H147": 2.14, "Al87–N103": 1.94}}, {"state": "saddle 2", "is": "a saddle", "energy_eV": -0.1, "lengths_Å": {"H147–N103": 1.03, "Al87–O145": 2.33, "O145–H147": 2.15, "Al87–N103": 1.98}, "angles_deg": {"O145–H147–N103": 99, "Al87–N103–H147": 101, "H147–O145–Al87": 65, "N103–Al87–O145": 71}, "bonded_neighbours_Å": {"Al87": "N93 1.88, N83 1.90, N103 1.98, N81 2.00, O145 2.33", "N103": "H104 1.02, H105 1.02, H147 1.03, Al87 1.98", "O145": "O146 1.48, Al87 2.33", "H147": "N103 1.03"}, "bader_charges_e": {"Al87": 2.43, "N103": -1.5, "O145": -0.73, "H147": 0.53}, "gap_eV": {"r²SCAN+rVV10": 3.39, "HSE06-D3(BJ)": 4.38}, "dipole_e_Å": -0.07}, {"state": "the path's end", "is": "a minimum", "energy_eV": -0.15, "lengths_Å": {"H147–N103": 1.02, "Al87–O145": 1.99, "O145–H147": 2.2, "Al87–N103": 2.07}, "stiff_vibrations_per_cm": [1425, 1558, 1684, 3223, 3328, 3381, 3398, 3491], "bonded_neighbours_Å": {"Al87": "N93 1.91, N83 1.92, N81 2.04, N103 2.07, O145 1.99", "N103": "H104 1.02, H105 1.02, H147 1.02, Al87 2.07", "O145": "O146 1.48, Al87 1.99", "H147": "N103 1.02"}, "bader_charges_e": {"Al87": 2.44, "N103": -1.45, "O145": -0.77, "H147": 0.51}, "gap_eV": {"r²SCAN+rVV10": 3.88, "HSE06-D3(BJ)": 4.75}, "dipole_e_Å": 0.04}, {"state": "the surface after the step", "is": "a minimum", "lengths_Å": {"Al87–O145": 1.78}, "stiff_vibrations_per_cm": [1498, 3180, 3326], "bonded_neighbours_Å": {"Al87": "O145 1.78, N81 1.88, N93 1.88, N83 1.88", "O145": "O146 1.48, Al87 1.78"}, "bader_charges_e": {"Al87": 2.42, "O145": -0.84}, "gap_eV": {"r²SCAN+rVV10": 4.13, "HSE06-D3(BJ)": 4.89}, "band_edges_from_the_vacuum_eV": {"r²SCAN+rVV10": {"highest_filled": -5.76, "lowest_empty": -1.62}, "HSE06-D3(BJ)": {"highest_filled": -6.43, "lowest_empty": -1.55}}, "dipole_e_Å": -0.27}, {"state": "the leaving gas", "is": "a molecule of NH₃", "lengths_Å": {"H147–N103": 1.01}, "stiff_vibrations_per_cm": [1663, 1666, 3452, 3572, 3576], "bonded_neighbours_Å": {"N103": "H105 1.01, H104 1.01, H147 1.01", "H147": "N103 1.01"}, "bader_charges_e": {"N103": -1.24, "H147": 0.42}, "homo_lumo_gap_eV": {"r²SCAN+rVV10": 6.21, "HSE06-D3(BJ)": 6.76}}]}, "structures": {"about": "Positions in Å of the reacting groups and the atoms that hold them, with the vacuum along +z. The slab is periodic in its plane, so two bonded atoms may be printed a cell apart. The minima and saddles are r²SCAN+rVV10's.", "the path's start": "N81 -0.51 7.53 16.60; N83 2.26 9.00 16.59; Al87 0.62 8.74 17.50; N93 -0.29 10.41 17.42; N103 0.99 8.31 19.25; H104 1.96 8.22 19.54; H105 0.40 7.67 19.77; O145 0.59 10.78 20.36; O146 -0.86 10.62 20.48; H147 0.79 9.86 20.02; H148 -1.15 11.52 20.09", "saddle 1": "N81 -0.52 7.51 16.59; N83 2.26 8.98 16.58; Al87 0.59 8.77 17.41; N93 -0.27 10.42 17.42; N103 0.87 8.38 19.28; H104 1.84 8.18 19.53; H105 0.23 7.68 19.66; O145 0.45 10.90 19.81; O146 -0.81 10.67 20.52; H147 0.69 9.36 19.71; H148 -1.28 11.49 20.20", "saddle 2": "N81 -0.46 7.57 16.66; N83 2.24 8.98 16.65; Al87 0.64 8.90 17.66; N93 -0.37 10.45 17.31; N103 0.73 7.90 19.38; H104 1.69 7.88 19.71; H105 0.24 7.01 19.47; O145 1.21 10.38 19.36; O146 0.00 10.31 20.22; H147 0.26 8.57 20.01; H148 -0.49 11.14 19.99", "the path's end": "N81 -0.46 7.58 16.67; N83 2.23 8.98 16.67; Al87 0.64 8.90 17.75; N93 -0.37 10.45 17.29; N103 0.71 7.66 19.40; H104 1.68 7.60 19.73; H105 0.22 6.76 19.44; O145 1.20 10.07 19.27; O146 -0.02 10.12 20.11; H147 0.25 8.27 20.09; H148 -0.40 11.01 19.92"}, "notes_on_the_results": {"doubts": ["The products apart lie below the path's end, so the surface or the molecule has rearranged, and the desorption energy is no plain binding energy.", "By intermediate 1, H117–O145 formed, and N93–H117 parted too. The equation doesn't show that, and the energies include it."]}, "run_times": ["search for the step's paths with the learned potential PET-MAD and D3(BJ) (148 atoms): 4,881 s on 16 vCPUs (AMD EPYC).", "first guesses at the step's saddles with the learned potential PET-MAD and D3(BJ) (148 atoms): 680 s on 16 vCPUs (AMD EPYC).", "searches for saddles and their ends with a learned potential, and not DFT, 3 runs (148 atoms): 38 to 338 s each on one shared H100.", "turning groups about their bonds, with no energies: 6 s on 4 vCPUs (AMD EPYC).", "relaxations with a learned potential, and not DFT, 2 runs (144 to 148 atoms): 43 to 45 s each on one shared H100.", "checks of the proposed structures with the learned potential PET-MAD and D3(BJ), 2 runs (148 atoms): 57 to 240 s each on 8 vCPUs (AMD EPYC, Intel Xeon).", "r²SCAN+rVV10 relaxation in VASP, with the learned potential PET-MAD choosing the steps, 10 runs (144 to 148 atoms): 232 to 730 s each on 32 vCPUs (AMD EPYC, Intel Xeon).", "r²SCAN+rVV10 single point in VASP, after a rough start in RPBE, 16 runs (144 to 148 atoms): 170 to 469 s each on 32 vCPUs (AMD EPYC, Intel Xeon).", "r²SCAN+rVV10 relaxation of a molecule in VASP, with the learned potential PET-MAD choosing the steps, 2 runs (4 atoms): 131 to 191 s each on 8 vCPUs (AMD EPYC, Intel Xeon).", "r²SCAN+rVV10 single point of a molecule in VASP, after a rough start in RPBE, 2 runs (4 atoms): 115 to 128 s each on 8 vCPUs (AMD EPYC).", "r²SCAN+rVV10 search for saddles and their ends in VASP, with the learned potential PET-MAD choosing the steps (148 atoms): 7,505 s on 32 vCPUs (AMD EPYC).", "search for the lowest product with the learned potential PET-MAD and D3(BJ) (148 atoms): 442 s on 16 vCPUs (Intel Xeon).", "rev-vdW-DF2 single point in VASP, after a rough start in RPBE, 8 runs (144 to 148 atoms): 133 to 236 s each on 16 vCPUs (AMD EPYC, Intel Xeon).", "RPBE single point in VASP, after a rough start in RPBE, 8 runs (144 to 148 atoms): 110 to 344 s each on 16 vCPUs (AMD EPYC, Intel Xeon).", "HSE06-D3(BJ) single point in VASP, after a rough start in RPBE, 8 runs (144 to 148 atoms): 322 to 526 s each on 32 vCPUs (AMD EPYC, Intel Xeon).", "rev-vdW-DF2 single point of a molecule in VASP, after a rough start in RPBE, 2 runs (4 atoms): 37 to 38 s each on 8 vCPUs (AMD EPYC, Intel Xeon).", "RPBE single point of a molecule in VASP, after a rough start in RPBE, 2 runs (4 atoms): 16 to 23 s each on 8 vCPUs (AMD EPYC, Intel Xeon).", "HSE06-D3(BJ) single point of a molecule in VASP, after a rough start in RPBE, 2 runs (4 atoms): 23 to 27 s each on 8 vCPUs (AMD EPYC, Intel Xeon).", "r²SCAN+rVV10 force constants by finite differences in VASP, 7 runs (144 to 148 atoms): 3,244 to 5,418 s each on 32 vCPUs (AMD EPYC, Intel Xeon).", "r²SCAN+rVV10 force constants by finite differences in VASP, 2 runs (4 atoms): 717 to 790 s each on 8 vCPUs (AMD EPYC)."]}